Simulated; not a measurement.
{"formula": "Na2HgGeO4", "space_group": "Pmn2_1", "property": "spin–orbit splittings at the band edges", "method": {"name": "r²SCAN with spin–orbit coupling", "program": "dft", "known_error": "In our tests on 11 semiconductors with no atom heavier than tellurium, r²SCAN's split-off energies were typically 5% under the measured ones (in Carrier and Wei, arXiv:cond-mat/0403409), while its gaps are usually too narrow, and its spin splittings have had only one test against measurement (Sakano et al., arXiv:1205.3005)."}, "notes": ["The bands, and so the gap, were made self-consistent with spin–orbit coupling, with no atom moved.", "Coordinates of k are in the reciprocal axes of the conventional cell.", "The remaining notes are on the crystal's structure and ground state.", "The gap in r²SCAN is typically 20 to 30% too narrow, by our tests."], "values": {"r²SCAN_gap_without_the_coupling_eV": 1.78, "r²SCAN_gap_with_the_coupling_eV": 1.73, "valence_top_at": "near k = (0.33, 0.5, 0)", "conduction_bottom_at": "Γ", "valence_spin_splitting_meV": 67, "valence_spin_splitting_coefficient_α_eV_Å": 0.35, "conduction_spin_splitting_meV": 0, "conduction_spin_splitting_coefficient_α_eV_Å": "under 0.05"}, "structure": {"cell": {"a": 6.786, "b": 6.206, "c": 5.599}, "sites": [["Na", "4b", 0.246, 0.1655, 0], ["Hg", "2a", 0, 0.3463, 0.4999], ["Ge", "2a", 0, 0.6656, 0.0078], ["O", "2a", 0, 0.3974, 0.9067], ["O", "2a", 0, 0.6726, 0.3211], ["O", "4b", 0.2093, 0.8097, 0.9052]], "relaxed_in": "r²SCAN", "starting_structure": "a calculated one from the Alexandria database"}, "ground_state": {"method": "r²SCAN", "program": "dft", "energy_above_hull_meV_per_atom": 35, "magnetic_order": "none"}, "notes_on_the_results": {"notes": ["Without the coupling, neither edge is a threefold level that lies clear of the other bands, so no split-off energy is given.", "Spins at the valence edge: the band's two branches lie 67 meV apart. The edge lies 0.154 Å⁻¹ from the zone-boundary point k = (0.5, 0.5, 0), where time reversal makes them meet, and 25 meV higher than the band there. Near that point they part by 2αk, with a linear coefficient α of 0.35 eV Å along [1 0 0] and next to nothing across it. The spins keep mostly to one axis, along [0 1 0]. Their component along it makes up 100% of their squared length, with each direction of k weighted by its splitting squared. Rashba's pattern makes up 50% of the spins' squared length, with the same weights.", "Spins at the conduction edge: the band's two branches lie within 1 meV of each other. Near Γ they have no splitting that is linear in k, or one with a coefficient under 0.05 eV Å. The fit gives about 0.039, which is too small to be resolved here."]}, "run_times": {"this_property": ["r²SCAN+SOC single point with band energies (16 atoms, 48 k-points, with a search for the band edges over many further k-points): 42 s on 16 vCPUs (AMD EPYC)."]}}